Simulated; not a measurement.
{"formula": "MoPd6Pt", "space_group": "Amm2", "property": "Bader charges", "method": {"name": "r²SCAN, with Bader's analysis of the density", "program": "our DFT code", "known_error": "In our tests on over 100 crystals, our DFT code's and VASP's mean charges of an element differed by 0.01 e in the median, and by about 0.3 e at most, in perchlorates, where our DFT code's match a calculation with all the electrons."}, "notes": ["Sites are numbered by element in the order of the structure's list, and are given only where an element's atoms differ by 0.05 e or more.", "A Bader charge is not an oxidation state: in a salt it's usually smaller, and in an alloy it also counts how the atoms share the space.", "Our own script averages the atoms' charges, and gives any maximum of the density on a bond between two like atoms of a non-metal or metalloid to those atoms.", "Electrons between the atoms, as in an electride, count as an atom's unless the density has a maximum there.", "The values leave out spin–orbit coupling."], "caution": "The crystal's structure or ground state is in some doubt; see the notes after the results.", "values": {"mean_charges_e": {"Mo": 1.1, "Pd": -0.11, "Pt": -0.44}, "charges_of_unlike_sites_e": {"Pd1": -0.17, "Pd2": 0.02, "Pd3": -0.14, "Pd4": -0.12}, "mean_basin_volumes_Å3": {"Mo": 13.4, "Pd": 14.8, "Pt": 17.1}}, "structure": {"cell": {"a": 4.479, "b": 5.528, "c": 9.651}, "sites": [["Mo", "2a", 0, 0, 0], ["Pd", "2a", 0, 0, 0.4986], ["Pd", "2b", 0.5, 0, 0.3363], ["Pd", "4d", 0, 0.2493, 0.2486], ["Pd", "4e", 0.5, 0.2471, 0.0858], ["Pt", "2b", 0.5, 0, 0.8418]], "relaxed_in": "r²SCAN", "starting_structure": "a calculated one from the Alexandria database"}, "ground_state": {"method": "r²SCAN", "program": "our DFT code", "energy_above_hull_meV_per_atom": 74, "magnetic_order": "ferromagnetic", "kind_of_order_is_decided_in_this_method": false}, "notes_on_the_results": {"notes": ["The remaining notes are on the crystal's structure and ground state.", "The magnetic order is undecided, since the lowest states are too close to rank with confidence. DFT often gives a metal weak moments that the real one lacks, so this one's may not be real."]}, "run_times": {"this_property": ["Our DFT code, r²SCAN single point with Bader charges (8 atoms, 768 k-points, spin-polarised): 40 s on 16 vCPUs (AMD EPYC)."]}}